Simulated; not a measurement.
{"formula": "TlBr2", "space_group": "I4_1/a", "property": "relaxed structure and formation energy", "method": {"name": "r²SCAN+rVV10", "program": "our DFT code"}, "notes": ["A learned potential took the relaxation's first steps, and DFT finished it. No distortion of lower symmetry was looked for, except any that an order of spins or orbitals brings, so the crystal may be unstable against one.", "The values with spin–orbit coupling rest on a further run, with no atom moved. All the others leave it out. In our tests on six compounds, our DFT code and VASP differed by 0.01 eV per atom on average in the coupling's effect on the formation energy.", "The hull is built from a list of measured and predicted phases of these elements, in the same method. Most of those were relaxed by a learned potential and then loosely by DFT, which in a few left the potential's cell as it was.", "Without spin–orbit coupling, which lowers free atoms of Tl, Pb, Bi and Po, the cohesive energy is too high.", "A label such as Tl1 counts that element's sites, in the structure's order.", "The formation energy is relative to hcp Tl and solid Br₂.", "The gap of a halide in r²SCAN+rVV10 is typically 25 to 35% too narrow, by our tests."], "structure": {"origin_choice": 2, "cell": {"a": 7.253, "c": 16.054}, "sites": [["Tl", "4a", 0, 0.25, 0.125], ["Tl", "4b", 0, 0.25, 0.625], ["Br", "16f", 0.1685, 0.0004, 0.2869]], "relaxed_in": "r²SCAN+rVV10", "before_relaxation": {"source": "a calculated one from the Alexandria database", "space_group": "I4_1/a", "origin_choice": 2, "cell": {"a": 7.4, "c": 16.979}, "sites": [["Tl", "4a", 0, 0.25, 0.125], ["Tl", "4b", 0, 0.25, 0.625], ["Br", "16f", 0.1632, 0.0028, 0.2915]]}}, "values": {"formation_energy_eV_per_atom": -0.71, "energy_above_hull_meV_per_atom": 5, "cohesive_energy_eV_per_atom": 2.48, "band_gap_eV": 1.77, "gap_is_direct": false, "least_direct_gap_eV": 1.9, "density_g_per_cm3": 5.73, "volume_Å3_per_atom": 35.19, "magnetic_order": "none", "formation_energy_with_spin_orbit_eV_per_atom": -0.673, "band_gap_with_spin_orbit_eV": 1.76, "least_direct_gap_with_spin_orbit_eV": 1.86, "dimensions_of_bonding": 3, "is_polar": false, "nearest_neighbours_Å": {"Tl–Br": 2.61}, "neighbours": {"Tl1": "8 Br (4 at 3.33 and 4 at 3.39 Å) [TlBr₈ triangular dodecahedron]", "Tl2": "4 Br at 2.61 Å [TlBr₄ tetrahedron, angles 107 to 114°]", "Br": "3 Tl (1 at 2.61, 1 at 3.33 and 1 at 3.39 Å)"}, "lowest_mixture_of_other_formulas": [{"formula": "Tl2Br3", "space_group": "C2/c", "share_of_atoms": 0.556, "formation_energy_eV_per_atom": -0.826, "structure_is_from": "the Materials Project"}, {"formula": "TlBr3", "space_group": "C2/m", "share_of_atoms": 0.444, "formation_energy_eV_per_atom": -0.577, "structure_is_by_analogy": true}], "energy_above_that_mixture_meV_per_atom": 5}, "measured": ["Measured on TlBr2 (Pnna): volume 36.14 Å³/atom (diffraction)."], "notes_on_the_results": {"notes": ["Through its 8 Br, Tl1 shares edges with 4 Tl, and corners with 8 Tl. Through its 4 Br, Tl2 shares corners with 8 Tl (Tl–Br–Tl 119 to 128°).", "Another structure of this formula, a measured one (COD 1527495) in space group Pnna, lies 4 meV per atom below the crystal, which counts as a tie, and has nearly the same volume.", "The relaxed crystal is itself among the listed phases, one built by analogy with a form of TlCl₂.", "No moments survive from a start with parallel spins.", "The band gap is indirect, from a point near k = (0.18, 0.42, 0) to a point near k = (0.23, 0.38, 1). The least direct gap lies at a point near k = (0.33, 0.31, 1). Here k is in the reciprocal axes of the conventional cell."], "on_the_method": {"known_error": "On compounds with a large volume per atom in our tests, it missed measured formation enthalpies by 0.06 eV per atom and volumes by 1.7% on average. Its competing phases and elements may have used any of our builds. Put on one zero, their energies agreed within 0.13 meV per atom in nine of ten, but about one magnetic run in fifty ended in another state."}}, "run_times": {"relaxation_and_ground_state": ["The learned potential PET-MAD, first guess at the structure, which DFT may not use (12 atoms): 14 s on 4 vCPUs (AMD EPYC).", "Our DFT code, r²SCAN+rVV10 single point, 2 runs (12 atoms): 9 s (16 k-points) and 11 s (32 k-points, spin-polarised) on 4 vCPUs (Intel Xeon).", "Our DFT code, r²SCAN+rVV10 relaxation, 2 runs (12 atoms): 7 s (32 k-points, 7 steps) and 7 s (5×5×5 k-mesh, 2 steps) on 16 vCPUs (Intel Xeon).", "Our DFT code, r²SCAN+rVV10 single point with band energies, 3 runs (12 atoms, 32 k-points): from 7 s (bands at 26 k-points) to 10 s (bands at 60 k-points) on 16 vCPUs (Intel Xeon), summing to 26 s.", "Our DFT code, r²SCAN+rVV10 single point with band energies (12 atoms, 32 k-points, bands at 15 k-points): 17 s on 4 vCPUs (Intel Xeon).", "Our DFT code, r²SCAN+rVV10+SOC single point with band energies (12 atoms, 16 k-points, bands at 12 k-points): 9 s on 16 vCPUs (Intel Xeon).", "Together these used 16 vCPU-minutes."]}}